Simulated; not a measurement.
{"formula": "C2HN3", "space_group": "Cmc2_1", "property": "band gap", "method": {"name": "HSE06, without phonons or spin–orbit coupling, but for the values that name the coupling", "program": "dft"}, "notes": ["Coordinates of k are in the reciprocal axes of the conventional cell."], "caution": "The crystal's structure or ground state is in some doubt; see the notes after the results.", "structure": {"cell": {"a": 7.628, "b": 4.489, "c": 4.035}, "sites": [["C", "8b", 0.171, 0.1595, 0], ["H", "4a", 0, 0.3872, 0.2992], ["N", "4a", 0, 0.2814, 0.0748], ["N", "8b", 0.1983, 0.1355, 0.6423]], "relaxed_in": "r²SCAN", "starting_structure": "a calculated one from the Open Quantum Materials Database"}, "values": {"band_gap_eV": 6.1, "gap_type": "indirect", "valence_top_at": "zone-boundary point k = (0.5, 0.5, 0)", "conduction_bottom_at": "Γ", "least_direct_gap_eV": 6.45, "least_direct_gap_at": "Γ", "band_gap_with_spin_orbit_eV": 6.1}, "ground_state": {"method": "r²SCAN", "program": "dft", "energy_above_hull_meV_per_atom": 336, "band_gap_eV": 4.99, "magnetic_order": "none"}, "notes_on_the_results": {"notes": ["Spin–orbit coupling doesn't change the gap in r²SCAN on this structure, and so is taken not to change HSE06's.", "The remaining notes are on the crystal's structure and ground state.", "Another structure of this formula, one from the Materials Project in space group P-1, whose strongest bonds, judged by their lengths, form chains, lies 261 meV per atom below the crystal."], "on_the_method": {"known_error": "In our tests on 19 crystals other than halides to which it gave over 6 eV, HSE06 missed the measured gap, mostly an edge of absorption, by 0.65 eV on average, and was usually too narrow."}}, "run_times": {"this_property": ["HSE06 single point with band energies (12 atoms, 105 k-points, bands at 4 k-points): 6 s on 16 vCPUs (AMD EPYC).", "r²SCAN+SOC single point with band energies (12 atoms, 120 k-points, with a search for the band edges over many further k-points): 10 s on 16 vCPUs (AMD EPYC).", "Together these used 4.3 vCPU-minutes.", "Of these, the runs added for a study of the band edges with spin–orbit coupling (methods run: r²SCAN+SOC) used 2.7 vCPU-minutes.", "A calculation may also rest on runs that weren't added for it."]}}